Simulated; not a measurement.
{"formula": "Eu7H12Br2", "space_group": "P-6", "property": "refractive index and optical absorption", "method": {"name": "r²SCAN by independent particles, moved to HSE06's gap, without excitons, local fields, phonons or spin–orbit coupling", "program": "dft", "known_error": "We have no test on magnets, and in our tests on 54 other crystals with direct gaps over 1.2 eV, it missed the refractive index measured below the gap by 3% on average."}, "notes": ["The onsets share the error of HSE06's gap. In our tests on three rock-salt chalcogenides of divalent europium, HSE06's gap was 1 to 1.5 eV narrower than the measured one, and we have no test on its other compounds.", "Coordinates of k are in the reciprocal axes of the conventional cell.", "The remaining notes are on the crystal's structure and ground state.", "r²SCAN can make the volume of a compound of divalent Eu 5% too small.", "r²SCAN puts europium's filled 4f states too high, so the real gap may be much wider than r²SCAN's.", "r²SCAN can choose the wrong magnetic order, or give one to a crystal that really has none."], "caution": "Some of these results are doubtful; see the notes after them.", "values": {"refractive_index_at_long_wavelengths": 2.3, "electronic_permittivity": 5.31, "refractive_index_at_589_nm": 2.7, "refractive_index_at_589_nm_by_polarisation": {"across c": 2.72, "along c": 2.66}, "birefringence_at_long_wavelengths": 0.035, "birefringence_at_589_nm": 0.06, "abbe_number": null, "onset_of_direct_absorption_at_1_per_μm_eV": 2.4, "onset_above_band_gap_eV": 0.0, "onset_of_direct_absorption_at_10_per_μm_eV": 2.45, "direct_absorption_at_589_nm_per_μm": 0, "efficiency_of_an_ideal_solar_cell_0.5_μm_thick_by_direct_absorption_percent": 14.5}, "structure": {"cell": {"a": 9.763, "c": 3.895}, "sites": [["Eu", "1a", 0, 0, 0], ["Eu", "3j", 0.4045, 0.1011, 0], ["Eu", "3k", 0.108, 0.7153, 0.5], ["H", "3j", 0.1234, 0.2749, 0], ["H", "3j", 0.4261, 0.3661, 0], ["H", "3k", 0.0511, 0.4377, 0.5], ["H", "3k", 0.2134, 0.1078, 0.5], ["Br", "1c", "1/3", "2/3", 0], ["Br", "1f", "2/3", "1/3", 0.5]], "relaxed_in": "r²SCAN", "starting_structure": "a guess, made by putting other elements into another crystal's structure, and relaxing or resizing it with learned potentials"}, "ground_state": {"method": "r²SCAN", "program": "dft", "energy_above_hull_meV_per_atom": 1, "magnetic_order": "ferromagnetic"}, "notes_on_the_results": {"notes": ["Every transition is moved up by 1.62 eV, which makes the least direct gap 2.40 eV, as in HSE06. That is also its band gap, to within 0.02 eV.", "The transition across r²SCAN's least direct gap, at a point near k = (0.16, 0.16, 0), is weak: its Kane energy 2|p|²/m is 0.09 eV, as a mean over polarisations (0.10 across c and 0.08 along c). That is summed over the 9 transitions within about 0.03 eV of the lowest. No transition at that point up to 3.0 eV higher has a mean Kane energy of 1 eV. But absorption is strong just above that gap, so the transition across the least direct gap doesn't describe the edge.", "Up to 9 eV, the mean ε₂, smoothed by 0.1 eV, has peaks of 7.3 at 2.7 eV and 6.6 at 7.3 eV.", "The mean index rises by 0.9870 from 656 to 486 nm, for an Abbe number of 1.7, which doesn't count, since the crystal absorbs at or near those wavelengths.", "Sunlight (AM1.5G) offers 7.6 mA/cm² above the band gap of 2.39 eV, of which a film 500 nm thick on a mirror, with no reflection at its front, absorbs 7.5. With only the radiative loss of a perfect absorber with that gap, a film's efficiency would be 14.5%. That is as uncertain as the absorption near the edge.", "The shift exceeds the gap that it corrects, so the strength of the absorption near the edge is uncertain. Where that absorption is strong, the index is uncertain too, even at long wavelengths. In a magnet one shift for all transitions is crude, and those within an ion's own shell, which colour many such crystals, are missing. r²SCAN misplaces the f levels of Eu, so the transitions from or to them are unreliable."]}, "run_times": {"this_property": ["HSE06 single point with band energies (21 atoms, 54 k-points, bands at 8 k-points, spin-polarised): 5.9 min on 16 vCPUs (Intel Xeon).", "r²SCAN single point with independent-particle optics (21 atoms, 160 k-points, 248 bands, k·p interpolation between the k-points, spin-polarised): 1.9 min on 16 vCPUs (Intel Xeon).", "r²SCAN single point with independent-particle optics (21 atoms, 160 k-points, 1 k-point for the optics, 112 empty bands, spin-polarised): 43 s on 16 vCPUs (AMD EPYC).", "Together these used 2.3 vCPU-hours."]}}